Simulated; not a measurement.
{"formula": "Tl2AuInBr6", "space_group": "P1", "property": "spin–orbit splittings at the band edges", "method": {"name": "r²SCAN with spin–orbit coupling", "program": "dft", "known_error": "In our tests on 11 semiconductors with no atom heavier than tellurium, r²SCAN's split-off energies were typically 5% under the measured ones (in Carrier and Wei, arXiv:cond-mat/0403409), while its gaps are usually too narrow, and its spin splittings have had only one test against measurement (Sakano et al., arXiv:1205.3005)."}, "notes": ["The bands, and so the gap, were made self-consistent with spin–orbit coupling, with no atom moved.", "Coordinates of k are in the reciprocal axes of the conventional cell.", "The remaining notes are on the crystal's structure and ground state.", "In our tests on compounds of Rh, Ir, Pd, Pt or Au with oxygen or a halogen, the gap in r²SCAN+rVV10 was typically 30 to 50% narrower than HSE06's, which may itself be too wide."], "structure": {"cell": {"a": 7.535, "b": 7.428, "c": 7.564, "alpha": 59.45, "beta": 60.27, "gamma": 84.68}, "sites": [["Tl", "1a", 0, 0, 0], ["Tl", "1a", 0.3957, 0.481, 0.0914], ["Au", "1a", 0.2041, 0.728, 0.7704], ["In", "1a", 0.7211, 0.2336, 0.5382], ["Br", "1a", 0.0412, 0.0502, 0.4176], ["Br", "1a", 0.3966, 0.413, 0.5723], ["Br", "1a", 0.5458, 0.9666, 0.4709], ["Br", "1a", 0.5359, -0.0435, 0.998], ["Br", "1a", 0.8709, 0.4773, 0.0318], ["Br", "1a", 0.9387, 0.5314, 0.4817]], "relaxed_in": "r²SCAN+rVV10", "starting_structure": "a calculated one from the Alexandria database"}, "values": {"r²SCAN_gap_without_the_coupling_eV": 2.24, "r²SCAN_gap_with_the_coupling_eV": 2.16, "valence_top_at": "near k = (0.27, 0.21, 0)", "conduction_bottom_at": "Γ", "valence_spin_splitting_meV": 29, "conduction_spin_splitting_meV": 0, "conduction_spin_splitting_coefficient_α_eV_Å": 0.09}, "ground_state": {"method": "r²SCAN+rVV10", "program": "dft", "energy_above_hull_meV_per_atom": 36, "magnetic_order": "none"}, "notes_on_the_results": {"notes": ["Without the coupling, neither edge is a threefold level that lies clear of the other bands, so no split-off energy is given.", "Spins at the valence edge: the band's two branches lie 29 meV apart, with their spins roughly along [3 1 −1]. The edge is a valley away from the k-points at which time reversal makes them meet, so it has no linear coefficient. Of such points the band comes nearest to the edge at the zone-boundary point k = (0.5, 0, 0), 121 meV lower, near which its branches part by 2αk, with α of 0.28 eV Å roughly along [3 1 1], 0.18 roughly along [2 1 −3], and 0.07 at right angles to both.", "Spins at the conduction edge: the band's two branches lie within 1 meV of each other. Near Γ they part by 2αk, with a linear coefficient α of 0.09 eV Å roughly along [2 1 −2], 0.06 roughly along [0 3 1], and under 0.05 at right angles to both. The spins mix Rashba's pattern with a radial one. Their component along any one axis makes up at most 67% of their squared length, with each direction of k weighted by its splitting squared. Rashba's pattern makes up 42% of the spins' squared length, with the same weights."]}, "run_times": {"this_property": ["r²SCAN single point (10 atoms, 3×3×3 k-mesh): 19 s on 4 vCPUs (Intel Xeon).", "r²SCAN single point (10 atoms, 5×5×5 k-mesh): 16 s on 16 vCPUs (Intel Xeon).", "r²SCAN single point with band energies (10 atoms, 3×3×3 k-mesh, bands at 155 k-points): 6 s on 16 vCPUs (AMD EPYC).", "r²SCAN single point with band energies (10 atoms, 3×3×3 k-mesh, bands at 22 k-points): 25 s on 4 vCPUs (Intel Xeon).", "r²SCAN+SOC single point with band energies (10 atoms, 3×3×3 k-mesh, with a search for the band edges over many further k-points): 85 s on 16 vCPUs (Intel Xeon).", "Together these used 31 vCPU-minutes."]}}